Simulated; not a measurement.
{"formula": "SrSbS3", "space_group": "Pnma", "property": "optical response and colour of a metal", "method": {"name": "r²SCAN", "program": "dft", "known_error": "In our tests on 21 metals, its reflectance near 633 nm missed the measured one by 4 percentage points in the median, but by 19 to 28 in copper, TiN and AuAl₂, and in an earlier test by 38 in VN."}, "notes": ["The spectrum is that of independent particles, without local fields or spin–orbit coupling. The free electrons' damping isn't calculated, but taken as 0.1 eV. The transitions between bands are smeared by 0.1 eV, and their lifetimes, which would smooth peaks and dips, are left out.", "A reflectance is a flat surface's at normal incidence, and the colour is that of its mirror reflection in daylight. They and ε are means over polarisations. The film is free-standing and has that mean ε, and the sunlight is AM1.5G. The sphere is far smaller than the wavelength, and a value for a range is a mean over photon energy. The dip is the lowest clear local minimum from 390 to 750 nm, and its place is only rough.", "The lowest plasmon is taken as the first energy at which ε₁ rises through zero with an ε₂ under 2, or under 5 if that zero is sharp. The strongest peak of energy loss can lie far higher. Over 8 eV ε₁ often grazes zero, so the plasmon can be many eV wide, and another zero could have counted. Its energy hasn't been tested against measurement."], "structure": {"cell": {"a": 8.065, "b": 4.016, "c": 14.415}, "sites": [["Sr", "4c", 0.0898, 0.25, 0.1755], ["Sb", "4c", 0.3315, 0.25, 0.936], ["S", "4c", 0.1916, 0.25, 0.7833], ["S", "4c", 0.3547, 0.25, 0.5003], ["S", "4c", 0.4695, 0.25, 0.1147]], "relaxed_in": "r²SCAN", "starting_structure": "a calculated one from the Alexandria database"}, "values": {"unscreened_plasma_energy_of_free_electrons_eV": 2.16, "least_unscreened_plasma_energy_over_polarisations_eV": 1.4, "polarisation_of_plasmon_and_onset": "along a", "lowest_plasmon_eV": 16.95, "interband_onset_eV": null, "reflectance_percent": {"450 nm": 26, "550 nm": 26, "633 nm": 32, "650 nm": 32}, "permittivity_at_633_nm": {"ε1": 5.5, "ε2": 7.6}, "dip_in_reflectance": {"wavelength_nm": 500, "reflectance_percent": 25}, "interband_ε2": {"0.5 eV": 16, "0.75 eV": 12, "1 eV": 4.9, "1.25 eV": 1.8, "1.5 eV": 5.0, "2 eV": 6.9, "3 eV": 6.0, "5 eV": 11}, "colour_CIELAB": {"L*": 59, "a*": 5, "b*": 0, "C*": 5}, "sunlight_absorbed_by_an_opaque_piece_percent": 69, "daylight_through_a_10_nm_film_percent": 58, "width_of_hyperbolic_range_eV": 0.0, "absorption_of_a_small_sphere_in_water_um2_per_um3": {"400 to 700 nm": 11, "700 to 1350 nm": 6.8}, "mean_interband_ε2_from_800_to_2500_nm": 7.4}, "ground_state": {"method": "r²SCAN", "program": "dft", "energy_above_hull_meV_per_atom": 68, "magnetic_order": "none"}, "notes_on_the_results": {"notes": ["The free electrons' plasma energy is 2.16 eV (2.6 along a, 2.3 along b and 1.4 along c). The plasmon is given for light polarised along a, where the crystal conducts best. That polarisation's ε₁ first rises through zero at 0.87 eV, but with an ε₂ of 8.9 that is too damped to count as a plasmon. The lowest zero that is sharp, or has little loss, is the plasmon at 16.95 eV. By axis, the lowest plasmons are: none under 8 eV (a zero at 0.87 eV is too damped) along a, 1.12 eV along b and none under 8 eV (a zero at 0.31 eV is too damped) along c.", "Up to 8 eV, the mean ε₂ of the transitions between bands has local peaks of 7.8 at 1.9 eV and 13 at 4.8 eV. For light polarised along a, the ε₂ of the transitions between bands is already over 1 at 0.3 eV, the lowest energy that is looked at, so no onset is given. A clear window, in which it stays under 1 just above the plasmon, is looked for only where the plasmon lies under 5 eV.", "At 633 nm, by axis, ε is 2.9 + 11i along a, 6.1 + 5.0i along b and 7.5 + 6.9i along c. Depending on the polarisation, it reflects 39% along a, 25% along b and 31% along c, a contrast of 14 points.", "Between 0.5 and 5 eV, a small sphere of it in water absorbs with its most prominent peak at 1.07 eV, where its cross-section for each volume is 16 μm² per μm³ and ε is −2.4 + 3.3i for the polarisation that absorbs most. By 5 eV that cross-section has risen further, to 40. The sphere's plasmon needs ε₁ near −3.5 and a small ε₂.", "From 4.84 eV to 6.41 eV, ε₁ is negative for one polarisation and positive for another, and that is the widest of several such stretches. But to count as hyperbolic it has to be larger in size than ε₂ in both, and no such range is 0.05 eV wide. Within that stretch it comes nearest at 5.92 eV, where ε is 2.9 + 8.6i along a, −0.52 + 7.0i along b and −1.4 + 9.4i along c."]}, "run_times": {"this_property": ["r²SCAN single point with independent-particle optics (20 atoms, 128 k-points, 64-point k-mesh for the optics, 238 bands, k·p interpolation between the k-points): 1.8 min on 16 vCPUs (Intel Xeon)."]}}